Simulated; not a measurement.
{"formula": "Y2MgRh4P3", "space_group": "P-4m2", "property": "plasma frequency and Fermi velocity", "method": {"name": "r²SCAN", "program": "The DFT code and BoltzTraP2 26.3.1", "known_error": "In our tests on 28 metals, its plasma frequencies missed the measured ones by 13% in the median and were mostly too high, most of all in the magnets Fe and FeSn, at 1.7 and 2.6 times the measured."}, "notes": ["BoltzTraP2 interpolated the bands from 140 irreducible k-points. The sums over the Fermi surface are at 300 K, without spin–orbit coupling. The plasma frequency is Drude's, unscreened. All electrons are taken to have one mean free path λ, which isn't calculated. Correlations that make electrons heavier are left out."], "values": {"plasma_frequency_eV": 3.18, "rms_fermi_velocity_1e5_m_per_s": 4.18, "resistivity_times_mean_free_path_1e-16_ohm_m2": 21.1, "lowest_plasma_frequency_eV": 2.91, "highest_plasma_frequency_eV": 3.31, "resistivity_times_mean_free_path_along_best_axis_1e-16_ohm_m2": 19.6, "resistivity_times_mean_free_path_along_worst_axis_1e-16_ohm_m2": 24.6}, "structure": {"cell": {"a": 3.922, "c": 10.641}, "sites": [["Y", "2g", 0, 0.5, 0.2612], ["Mg", "1a", 0, 0, 0], ["Rh", "1c", 0.5, 0.5, 0.5], ["Rh", "1d", 0, 0, 0.5], ["Rh", "2g", 0, 0.5, 0.8429], ["P", "1b", 0.5, 0.5, 0], ["P", "2g", 0, 0.5, 0.6305]], "relaxed_in": "r²SCAN", "starting_structure": "a calculated one from the Alexandria database"}, "ground_state": {"method": "r²SCAN", "program": "dft", "energy_above_hull_meV_per_atom": 56, "magnetic_order": "none"}, "notes_on_the_results": {"notes": ["The plasma frequency is 3.31 eV in the ab plane and 2.91 along c, with a root mean square of 3.18. On their own k-mesh, these sums have 0.36 states per eV and atom at the Fermi level.", "The resistivity times λ is 19.6 × 10⁻¹⁶ Ω m² in the ab plane and 24.6 along c, with a harmonic mean of 21.1."]}, "run_times": {"this_property": ["r²SCAN single point with band energies (10 atoms, 294 k-points, bands at 56 k-points): 22 s on 4 vCPUs (AMD EPYC).", "r²SCAN single point with band energies, 2 runs (10 atoms, 294 k-points): 11 s (bands at 140 k-points) and 23 s (bands at 320 k-points) on 16 vCPUs (AMD EPYC).", "BoltzTraP2, band interpolation and Boltzmann transport, 2 runs (10 atoms, 6 bands): 3 s (56 irreducible k-points) and 3 s (140 irreducible k-points) on 4 vCPUs (AMD EPYC).", "Together these used 11 vCPU-minutes."]}}